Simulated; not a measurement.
{"formula": "C2H9N9O", "space_group": "P-1", "property": "orbital make-up of the electronic states", "method": {"name": "r²SCAN+rVV10, with Löwdin's projections of the states", "program": "our DFT code", "known_error": "In our tests on 61 crystals, our DFT code and VASP agreed within 0.05 eV on a centre and 1 point on a share nine times in ten, but another choice of orbitals often changes a share by 10 to 60% of itself, and typically moves a centre by 0.1 eV, or by 0.3 for an early metal's d and 0.7 for a metal's p."}, "notes": ["Our DFT code projects the states on free atoms' orbitals, made orthogonal by Löwdin's method, and our own script averages over energy, so counts and shares are approximate.", "A shell's centre is the mean energy of the middle 80% of its filled states, over all its element's atoms, and its marks are the means around their 10% and 90% points. Its count includes its share of the bonds, so a formally empty shell has one too.", "Energies are from the valence-band top, and states are counted down to −12 eV. A shell may have gaps between its marks, so its centre is a mean and needn't be a level. Weight in a distant band can pull a mark far out, and the centre too.", "The shares of the highest filled and the lowest empty state are means over any states that are degenerate with them. Those within 0.3 eV can differ, since a flatter band nearby can outweigh that state.", "The rest of the states lies in shells that aren't named, such as most elements' outer s, or in no orbital, as between the atoms.", "The remaining notes are on the crystal's structure and ground state.", "In a crystal of molecules, the gap in r²SCAN+rVV10 was typically 35 to 45% narrower than by G₀W₀ in our tests."], "caution": "Some of these results are doubtful; see the notes after them.", "values": {"filled_shells": {"C 2p": {"electrons_per_atom": 1.8, "centre_eV": -6.32, "lower_mark_eV": -10.4, "upper_mark_eV": -2.9}, "H 1s": {"electrons_per_atom": 0.5, "centre_eV": -7.54, "lower_mark_eV": -10.2, "upper_mark_eV": -3.1}, "O 2p": {"electrons_per_atom": 4.8, "centre_eV": -3.11, "lower_mark_eV": -6.9, "upper_mark_eV": -0.2}, "N 2p": {"electrons_per_atom": 3.6, "centre_eV": -4.76, "lower_mark_eV": -9.8, "upper_mark_eV": -0.6}}, "shares_within_0.3_eV_of_the_valence_band_top_percent": {"N 2p": 62, "O 2p": 30, "C 2p": 5, "H 1s": 1, "the rest": 2}, "shares_within_0.3_eV_of_the_conduction_band_bottom_percent": {"N 2p": 92, "C 2p": 2, "H 1s": 1, "the rest": 5}, "shares_of_the_highest_filled_state_percent": {"N 2p": 59, "O 2p": 34, "C 2p": 5, "the rest": 1}, "shares_of_the_lowest_empty_state_percent": {"N 2p": 87, "C 2p": 4, "H 1s": 1, "O 2p": 1, "the rest": 7}}, "structure": {"cell": {"a": 6.58, "b": 6.541, "c": 9.128, "alpha": 72.51, "beta": 71.17, "gamma": 68.64}, "sites": [["C", "2i", 0.2178, 0.1406, 0.1415], ["C", "2i", 0.2666, 0.5016, 0.4657], ["H", "2i", 0.1059, 0.0912, 0.6597], ["H", "2i", 0.1405, 0.4175, 0.7045], ["H", "2i", 0.1707, 0.7592, 0.5747], ["H", "2i", 0.2987, 0.8156, 0.3684], ["H", "2i", 0.2877, 0.6107, 0.1273], ["H", "2i", 0.3453, 0.2725, 0.3311], ["H", "2i", 0.3719, 0.0407, 0.6563], ["H", "2i", 0.3794, 0.0759, 0.9055], ["H", "2i", 0.4405, 0.5012, 0.8717], ["O", "2i", 0.3776, 0.0645, 0.2106], ["N", "2i", 0.0031, 0.7658, 0.7976], ["N", "2i", 0.0338, 0.238, 0.9555], ["N", "2i", 0.1068, 0.7086, 0.9161], ["N", "2i", 0.205, 0.3621, 0.6013], ["N", "2i", 0.2396, 0.7115, 0.4683], ["N", "2i", 0.237, 0.1433, 0.988], ["N", "2i", 0.2472, 0.1371, 0.6], ["N", "2i", 0.3538, 0.425, 0.3322], ["N", "2i", 0.4038, 0.5762, 0.1896]], "relaxed_in": "r²SCAN+rVV10", "starting_structure": "a calculated one from the Materials Cloud three-dimensional crystals database, as copied in the data set Massive Atomic Diversity"}, "ground_state": {"method": "r²SCAN+rVV10", "program": "our DFT code", "energy_above_hull_meV_per_atom": 208, "magnetic_order": "none"}, "notes_on_the_results": {"notes": ["What a shell has below the lowest energy that is counted, as in the 2s bands of N, O and F, is left out, so its count can be short. That limit may run through a band here, so the marks and centres of C 2p and H 1s may depend on it."]}, "run_times": {"this_property": ["Our DFT code, r²SCAN+rVV10 single point with density of states (42 atoms, 75 k-points, 700-point k-mesh for the density of states): 52 s on 16 vCPUs (AMD EPYC)."]}}